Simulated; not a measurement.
{"formula": "YbSe", "space_group": "Fm-3m", "property": "the band gap in LAK, TASK, mTASK or HLE17, semilocal stand-ins for a hybrid", "method": {"name": "a meta-GGA made for gaps, starting from the crystal as relaxed in r²SCAN+rVV10", "program": "VASP 6.6.1", "settings": {"functional": "HLE17"}, "run_in": "HLE17", "in_general": "Each meta-GGA is self-consistent on the ground state's structure and magnetic order, without spin–orbit coupling. In our tests against measured gaps, mean errors for s–p semiconductors and wide-gap insulators were: TASK +0.1 and −0.5 eV, mTASK +0.4 and +0.5, LAK −0.2 and −2.4, HLE17 −0.3 and −1.7, and r²SCAN −0.6 and −2.5. All were low for oxides with empty d shells, and TASK averaged −0.7 in oxides and fluorides. VASP gives the levels, and our own scripts find the band edges. Any check in GPAW calls Libxc through a wrapper of our own for LAK and HLE17, and makes some of its PAW files afresh.", "caveats": ["In an insulator, potentials of this kind put the f levels of Yb too near the Fermi level. So a real gap that involves them usually comes out too small, and is often missing where the shell holds electrons.", "HLE17's authors scaled its exchange and correlation empirically, partly to match semiconductors' measured band gaps, and this crystal may have been among those used."]}, "notes": ["In an insulator, potentials of this kind put the f levels of Yb too near the Fermi level. So a real gap that involves them usually comes out too small, and is often missing where the shell holds electrons."], "values": {"band_gap_in_HLE17_in_eV": 1.09, "excess_of_the_least_direct_gap_over_the_band_gap_in_HLE17_in_eV": 0.19}, "structure": {"cell": {"a": 5.783}, "sites": [["Yb", "4a", 0, 0, 0], ["Se", "4b", 0.5, 0.5, 0.5]], "relaxed_in": "r²SCAN+rVV10", "starting_structure": "a measured one from the Crystallography Open Database"}, "notes_on_the_results": {"notes": ["Band gap in HLE17, by VASP, on the structure that r²SCAN+rVV10 gave: 1.09 eV, indirect, from Γ to X. The least direct gap is 1.28 eV, at X.", "Band gap in r²SCAN+rVV10 itself, by our DFT code in the ground state: none, as the valence and conduction bands overlap, by at least 0.15 eV."]}, "run_times": {"this_calculation": ["VASP, HLE17 ground state and band-edge search (2 atoms, 432 k-points): 95 s on 16 vCPUs (AMD EPYC)."]}}